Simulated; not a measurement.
{"subject": "A step of wet etching: the Ge–O bond of Ge(SiH₃)₃–OH, attacked in water by HF₂⁻, with 3 further water molecules", "context": "The cluster is a free molecule that stands for one site of SiGe, with no lattice to hold it. The etchant is met in buffered and dilute HF. Clusters and etchants are crossed systematically, so this needn't be a workable etch, and one step's rate isn't a film's etch rate.", "cluster_smiles": "[SiH3][Ge:1]([SiH3])([SiH3])[OH:2]", "etchant_smiles": "[F-:3].F", "numbered_atoms": "1 is the centre, 2 leaves it, and 3 or an atom like it attacks. Protons on N, O, S and halogens are free to move, so the names are of the starting forms.", "total_charge": -1, "method": {"search": "A learned potential (OrbMol-v2), with a correction for the solvent that we fitted to DFT, searched at random for the complexes, intermediates and saddles, with protons passing directly or by way of the other molecules. It kept only paths on which the named etchant breaks the named bond, though a water may bind the centre too, and which leave the cluster's other bonds whole. So an attack by another of the molecules, on another bond or on a capping group may be faster. Most of that search ran on a quicker network that we taught to copy the potential, which then refined the lowest. All structures are closed shells, so no path by way of radicals, or of the solid's own electrons and holes, was searched.", "structures_and_vibrations": "B3LYP-D4 in PySCF, in a C-PCM continuum of water with SMD's radii (but at least 2 Å for metals), then converged the lowest candidates, followed each saddle downhill to both its ends by relaxations in short steps, and gave the vibrations, by differences of its forces. Its basis is def2-SVP on H to F, and def2-TZVP on heavier atoms without the main groups' f functions, with diffuse functions on N, chalcogens and halogens. Every structure, vibration and energy here is from DFT or beyond. ", "energies": "Final energies are single points by PySCF, in the def2-TZVPD basis with density fitting, in SMD's continuum of water at 25 °C, with SMD18's radii for Br and I and at least 2 Å for each metal. Elements past Kr have def2's scalar-relativistic core potentials, and there is no other relativity, no spin–orbit coupling and no counterpoise correction. The second continuum is C-PCM, with 1.2 times the van der Waals radii (1.32 Å for H, and at least 2.4 Å for metals) and no surface tensions. The values in a vacuum are on the same structures. There most ions with two or more negative charges don't bind their last electrons, which only the basis holds in. CCSD(T) is a composite estimate of its basis limit in a vacuum, with ωB97M-V's solvation energy added: Hartree–Fock in quadruple zeta, MP2's correlation extrapolated from triple and quadruple zeta (both by PySCF), and Psi4's DLPNO-CCSD(T) less its local MP2 in triple zeta, with its normal cut-offs, but for a tight one on pairs and looser ones on triples. The bases are jun-cc-pV(n+d)Z for H, B to F and Al to Cl, cc-pwCVnZ for the d block, and aug-cc-pwCVnZ less its highest diffuse shell for the heavier p block, with core potentials from Cu on. The d block's outer cores and the heavier p block's d shells are correlated, and other cores are frozen. On 14 small reactions of ours, the local approximation was 0.014 eV (0.6% of their mean size) from canonical CCSD(T) on average, and at most 0.04 eV (3%), and bound every complex a little too weakly.", "charges_and_bond_orders": "Charges, Wiberg's bond orders (both in intrinsic atomic orbitals) and frontier levels are ωB97M-V's in SMD. Atoms are numbered by their lines in that point's own structure, and angles are in degrees.", "free_energies": "A free energy adds to each method's energy the zero-point and thermal terms of a rigid rotor and harmonic oscillator, with Grimme's free-rotor entropy for soft modes, at 1 mol/L. Each state is the lowest arrangement that was found for it, with no symmetry number or entropy of conformers, so values are for one bond. Changes of conformer and of hydrogen bonds, the moves of protons away from an intermediate's centre or within the reactants' and products' complexes, and a metal's uptake of water are all taken to be fast.", "barriers_and_rates": "The barrier is the largest rise in free energy along the path, from the separate reactants, their complex, or any intermediate that is reached before that rise's top. B3LYP-D4, with estimated thermal terms, judges which minima off the path are so reached. But where such a minimum seemed deep enough to raise the barrier, and its way in lay within about 30 kJ/mol of that top, ωB97M-V at 25 °C settles it for all methods. Every method's barrier is along the path that is lowest by ωB97M-V, which needn't be its own lowest. Rates are Eyring's, with no tunnelling or recrossing. The continuum is that of pure water at 25 °C at every temperature, which is a rough stand-in for a hot or concentrated bath, and its own entropy is counted in the energy. Bringing molecules together costs a gas's entropy here, so a barrier from the separate reactants probably grows too fast with temperature, by roughly 15 kJ/mol in 100 K, and these rates give no reliable activation energy."}, "known_errors": "These calculations missed their check against measurements, in every method. On 31 measured rates of molecules in water, ωB97M-V's barriers are 13 kJ/mol (17%) off on average, which is over a hundredfold in rate. It orders 49 of 53 clearly different pairs of molecules' rates rightly, but its differences are about as far off as the measured ones are large. Against 19 etch rates of Si, Ge and their compounds, each taken as one site's barrier, it's 27 kJ/mol (30%) off, and orders only 16 of 21 clear pairs rightly, so it doesn't predict selectivities. Its 22 activation energies are 30 kJ/mol (51%) too low on average. No molecule tested an oxidation, fluoride's attack on Si, or any bond of Si or Ge but Si–O, and nothing tested HfO₂, ZrO₂, a low-k film or any III–V compound but AlN. In our own tests, three new searches in place of the one, with an earlier and less thorough way of following them up, moved 102 barriers by 4 kJ/mol (6%) on average, 13 of them by over 10, and by at most 26. Converging and vibrating the structures again in a triple-zeta basis on every atom moved 21 smaller cases' barriers by 1.2 kJ/mol (1.4%) on average, and by at most 4. The forces leave out the grid's response. Adding it, on a finer grid, moved 34 structures' free energies by 0.3 kJ/mol on average (0.4% of a typical barrier), and by at most 3.", "separate_reactants": {"about": "The zero of every level is the cluster alone at 1 mol/L, and the etchant together with its waters at 1 mol/L, each in the continuum. The etchant's waters are arranged as in a further search, for forms with fewer hydrogen bonds, whose softer vibrations lower the free energy. ", "cluster": {"centre": "Ge2", "centre's_charge": 0.33, "centre's_neighbours": [{"atoms": "Ge2–O1", "group": "OH, which leaves", "length_ang": 1.852, "bond_order": 0.73, "charge": -0.89, "hydrogen_bonds_accepted": 0}, {"atoms": "Ge2–Si3", "group": "SiH₃", "length_ang": 2.396, "bond_order": 0.97, "charge": 0.44, "angle_from_the_leaving_atom": 102}, {"atoms": "Ge2–Si4", "group": "SiH₃", "length_ang": 2.404, "bond_order": 0.96, "charge": 0.42, "angle_from_the_leaving_atom": 107}, {"atoms": "Ge2–Si5", "group": "SiH₃", "length_ang": 2.404, "bond_order": 0.96, "charge": 0.42, "angle_from_the_leaving_atom": 107}], "highest_filled_eV": -9.252, "lowest_empty_eV": 0.746}, "etchant_with_its_waters": {"molecules": "HF₂⁻ + 3 H₂O", "highest_filled_eV": -11.33, "imaginary_modes_counted_as_real_per_cm": ["52i"]}}, "mechanism": "associative: the centre takes a new group, and the bond breaks afterwards", "lowest_path_found": [{"point": "the reactants' complex", "molecules": "GeSi₃H₁₀O + HF₂⁻ + 3 H₂O", "free_energy_at_25_C_kJ_per_mol": {"ωB97M-V": 29.7, "PBE0-D3(BJ)": 25.4, "r²SCAN-D4": 21.1, "LC-ωPBE-D3(BJ)": 32.0, "ωB97M-V in C-PCM": 25.9}, "energy_without_thermal_terms_by_ωB97M-V_kJ_per_mol": -39.0, "centre": "Ge2", "centre's_charge": 0.31, "centre's_neighbours": [{"atoms": "Ge2–O5", "group": "OH, which leaves", "length_ang": 1.846, "bond_order": 0.72, "charge": -0.82, "hydrogen_bonds_accepted": 2}, {"atoms": "Ge2–Si1", "group": "SiH₃", "length_ang": 2.401, "bond_order": 0.96, "charge": 0.43, "angle_from_the_leaving_atom": 107}, {"atoms": "Ge2–Si3", "group": "SiH₃", "length_ang": 2.395, "bond_order": 0.97, "charge": 0.44, "angle_from_the_leaving_atom": 102}, {"atoms": "Ge2–Si4", "group": "SiH₃", "length_ang": 2.402, "bond_order": 0.96, "charge": 0.42, "angle_from_the_leaving_atom": 106}]}, {"point": "saddle 1", "what": "Between the two ends of its descents, Ge2–F6 forms, H21 moves from F7 to O10 and H27 moves from O10 to O5.", "unstable_mode_per_cm": "800i", "that_mode_mostly_changes": ["O10–H27", "O5–H27", "F7–H21", "O10–H21"], "free_energy_at_25_C_kJ_per_mol": {"ωB97M-V": 55.9, "PBE0-D3(BJ)": 58.7, "r²SCAN-D4": 47.3, "LC-ωPBE-D3(BJ)": 57.0, "ωB97M-V in C-PCM": 57.2}, "energy_without_thermal_terms_by_ωB97M-V_kJ_per_mol": 0.7, "centre": "Ge2", "centre's_charge": 0.32, "centre's_neighbours": [{"atoms": "Ge2–O5", "group": "OH₂, which leaves", "length_ang": 2.068, "bond_order": 0.43, "charge": -0.77, "hydrogen_bonds_accepted": 0}, {"atoms": "Ge2–Si1", "group": "SiH₃", "length_ang": 2.386, "bond_order": 0.97, "charge": 0.46, "angle_from_the_leaving_atom": 94}, {"atoms": "Ge2–Si3", "group": "SiH₃", "length_ang": 2.389, "bond_order": 0.97, "charge": 0.45, "angle_from_the_leaving_atom": 98}, {"atoms": "Ge2–Si4", "group": "SiH₃", "length_ang": 2.388, "bond_order": 0.97, "charge": 0.46, "angle_from_the_leaving_atom": 95}, {"atoms": "Ge2–F6", "group": "F", "length_ang": 2.183, "bond_order": 0.24, "charge": -0.65, "hydrogen_bonds_accepted": 2, "angle_from_the_leaving_atom": 177}], "other_changing_bonds": [{"atoms": "O5–H27", "length_ang": 1.163, "bond_order": 0.47}, {"atoms": "F7–H21", "length_ang": 1.187, "bond_order": 0.36}, {"atoms": "O10–H21", "length_ang": 1.164, "bond_order": 0.48}, {"atoms": "O10–H27", "length_ang": 1.257, "bond_order": 0.38}]}, {"point": "intermediate 1", "what": "an adduct", "molecules": "GeSi₃H₁₁OF + F⁻ + 3 H₂O", "free_energy_at_25_C_kJ_per_mol": {"ωB97M-V": 28.2, "PBE0-D3(BJ)": 36.4, "r²SCAN-D4": 28.2, "LC-ωPBE-D3(BJ)": 36.4, "ωB97M-V in C-PCM": 26.0}, "energy_without_thermal_terms_by_ωB97M-V_kJ_per_mol": -48.4, "centre": "Ge2", "centre's_charge": 0.36, "centre's_neighbours": [{"atoms": "Ge2–O5", "group": "OH₂, which leaves", "length_ang": 2.522, "bond_order": 0.16, "charge": -0.8, "hydrogen_bonds_accepted": 0}, {"atoms": "Ge2–Si1", "group": "SiH₃", "length_ang": 2.393, "bond_order": 0.97, "charge": 0.45, "angle_from_the_leaving_atom": 78}, {"atoms": "Ge2–Si3", "group": "SiH₃", "length_ang": 2.394, "bond_order": 0.97, "charge": 0.44, "angle_from_the_leaving_atom": 83}, {"atoms": "Ge2–Si4", "group": "SiH₃", "length_ang": 2.395, "bond_order": 0.97, "charge": 0.44, "angle_from_the_leaving_atom": 86}, {"atoms": "Ge2–F6", "group": "F", "length_ang": 1.895, "bond_order": 0.47, "charge": -0.66, "hydrogen_bonds_accepted": 0, "angle_from_the_leaving_atom": 178}]}, {"point": "held point 1", "what": "No lower saddle was found for this part, in which Ge2–O5 breaks. In its place this is the structure relaxed with Ge2–O5 held apart, from which DFT falls to the bonded side when it's let go.", "force_left_on_that_bond_eV_per_ang": 0.12, "free_energy_at_25_C_kJ_per_mol": {"ωB97M-V": 38.8, "PBE0-D3(BJ)": 46.1, "r²SCAN-D4": 38.1, "LC-ωPBE-D3(BJ)": 46.3, "ωB97M-V in C-PCM": 39.0}, "energy_without_thermal_terms_by_ωB97M-V_kJ_per_mol": -36.6, "centre": "Ge2", "centre's_charge": 0.37, "centre's_neighbours": [{"atoms": "Ge2–O5", "group": "OH₂, which leaves", "length_ang": 3.456, "bond_order": 0, "charge": -0.86, "hydrogen_bonds_accepted": 0}, {"atoms": "Ge2–Si1", "group": "SiH₃", "length_ang": 2.407, "bond_order": 0.96, "charge": 0.44, "angle_from_the_leaving_atom": 66}, {"atoms": "Ge2–Si3", "group": "SiH₃", "length_ang": 2.401, "bond_order": 0.97, "charge": 0.44, "angle_from_the_leaving_atom": 89}, {"atoms": "Ge2–Si4", "group": "SiH₃", "length_ang": 2.401, "bond_order": 0.97, "charge": 0.44, "angle_from_the_leaving_atom": 81}, {"atoms": "Ge2–F6", "group": "F", "length_ang": 1.846, "bond_order": 0.56, "charge": -0.62, "hydrogen_bonds_accepted": 0, "angle_from_the_leaving_atom": 168}], "other_imaginary_modes_counted_as_real_per_cm": ["40i"]}, {"point": "the products' complex", "molecules": "GeSi₃H₉F₂⁻ + 4 H₂O", "free_energy_at_25_C_kJ_per_mol": {"ωB97M-V": 4.1, "PBE0-D3(BJ)": 15.3, "r²SCAN-D4": 6.2, "LC-ωPBE-D3(BJ)": 13.3, "ωB97M-V in C-PCM": 8.8}, "energy_without_thermal_terms_by_ωB97M-V_kJ_per_mol": -66.8, "centre": "Ge2", "centre's_charge": 0.39, "centre's_neighbours": [{"atoms": "Ge2–O5", "group": "OH₂, which leaves", "length_ang": 4.431, "bond_order": 0, "charge": -0.86, "hydrogen_bonds_accepted": 0}, {"atoms": "Ge2–Si1", "group": "SiH₃", "length_ang": 2.391, "bond_order": 0.97, "charge": 0.44}, {"atoms": "Ge2–Si3", "group": "SiH₃", "length_ang": 2.391, "bond_order": 0.97, "charge": 0.44}, {"atoms": "Ge2–Si4", "group": "SiH₃", "length_ang": 2.392, "bond_order": 0.97, "charge": 0.44}, {"atoms": "Ge2–F6", "group": "F", "length_ang": 2.405, "bond_order": 0.14, "charge": -0.63, "hydrogen_bonds_accepted": 3}, {"atoms": "Ge2–F7", "group": "F", "length_ang": 1.887, "bond_order": 0.48, "charge": -0.66, "hydrogen_bonds_accepted": 0}], "imaginary_modes_counted_as_real_per_cm": ["19i"]}], "barrier": {"at_25_C_kJ_per_mol": {"ωB97M-V": 55.9, "PBE0-D3(BJ)": 58.7, "r²SCAN-D4": 47.3, "LC-ωPBE-D3(BJ)": 57.0, "ωB97M-V in C-PCM": 57.2}, "range_over_the_methods_kJ_per_mol": 11.4, "that_range_as_percent_of_ωB97M-V's_barrier": 20, "by_ωB97M-V_it_runs": "from the separate reactants to saddle 1", "its_parts_by_ωB97M-V_kJ_per_mol": {"energy_in_a_vacuum": -12.8, "the_continuum": 13.5, "zero_point_energy": -4.2, "thermal_enthalpy": -2.8, "minus_T_times_entropy": 62.3}, "the_same_rise_by_the_structures'_B3LYP-D4_kJ_per_mol": 55.4}, "rates": [{"celsius": 25, "barrier_by_ωB97M-V_kJ_per_mol": 55.9, "log10_of_the_rate_per_second_with_1_mol_per_L_of_etchant": {"ωB97M-V": 3.0, "PBE0-D3(BJ)": 2.5, "r²SCAN-D4": 4.5, "LC-ωPBE-D3(BJ)": 2.8, "ωB97M-V in C-PCM": 2.8}, "log10_of_the_dilute_rate_constant_from_the_separate_reactants_by_ωB97M-V_L_per_mol_s": 3.0}, {"celsius": 80, "barrier_by_ωB97M-V_kJ_per_mol": 67.3, "log10_of_the_rate_per_second_with_1_mol_per_L_of_etchant": {"ωB97M-V": 2.9, "PBE0-D3(BJ)": 2.5, "r²SCAN-D4": 4.2, "LC-ωPBE-D3(BJ)": 2.8, "ωB97M-V in C-PCM": 2.7}}], "net_reaction": {"about": "That bond's reaction with the neutral reagent, between separate molecules in the continuum with no explicit water, each at 1 mol/L but for water, which is pure. Against eight measured equilibria, ωB97M-V's net reactions are 28 kJ/mol (109%) too favourable for the four in which HF replaces a borate's OH, and 6 (47%) off on average for the rest. Against the NBS tables (Wagman et al., J. Phys. Chem. Ref. Data 11, Suppl. 2, 1982), ωB97M-V in SMD hydrates a lone HF 14 kJ/mol (43%) too weakly, and a water 4 kJ/mol (16%) too strongly, which by itself makes the side with HF too high.", "smiles": "F + [OH][Ge]([SiH3])([SiH3])[SiH3] >> O + [F][Ge]([SiH3])([SiH3])[SiH3]", "free_energy_at_25_C_kJ_per_mol": {"ωB97M-V": -32.2, "PBE0-D3(BJ)": -28.8, "r²SCAN-D4": -32.1, "LC-ωPBE-D3(BJ)": -30.7, "CCSD(T)": -27.2, "ωB97M-V in C-PCM": -30.9}, "energy_without_thermal_terms_by_ωB97M-V_kJ_per_mol": -39.6}, "other_saddles_or_held_points": {"about": "These are the structures' own B3LYP-D4 energies, with no thermal terms, above the reactants' complex. None is on the paths above.", "list": [{"between": ["the products' complex", "an adduct"], "is_a_saddle": true, "energy_kJ_per_mol": 35.9, "changing_bonds_ang": ["Ge–O 2.05", "O–H 1.29", "F–H 1.21", "O–H 1.15", "O–H 1.14"]}, {"between": ["the reactants' complex", "an adduct"], "is_a_saddle": false, "energy_kJ_per_mol": 37.0, "changing_bonds_ang": ["Ge–F 3.37"]}, {"between": ["intermediate 1", "an adduct"], "is_a_saddle": true, "energy_kJ_per_mol": 40.9, "changing_bonds_ang": ["O–H 1.32", "F–H 1.21", "O–H 1.15", "O–H 1.12"]}, {"between": ["the reactants' complex", "the products' complex"], "is_a_saddle": true, "energy_kJ_per_mol": 44.3, "changing_bonds_ang": ["Ge–O 2.06", "Ge–F 2.17", "O–H 1.28", "F–H 1.22", "O–H 1.14", "O–H 1.16"]}]}, "starts_in_the_search": 9278, "series": ["Ge–OH, with H or SiH₃ on the centre, in which what changes is the number of SiH₃ groups on the centre", "Ge(SiH₃)₃–OH with each etchant"], "structures_ang": {"the separate cluster": ["O 1.787 0.954 -0.810", "Ge 0.280 0.121 -0.129", "Si 0.754 -2.191 -0.544", "Si 0.159 0.656 2.212", "Si -1.613 0.937 -1.366", "H 1.730 1.917 -0.717", "H 2.006 -2.586 0.151", "H -0.370 -3.017 -0.034", "H 0.911 -2.425 -2.002", "H 1.381 0.179 2.909", "H 0.044 2.127 2.390", "H -1.032 0.000 2.812", "H -1.741 2.407 -1.185", "H -2.851 0.278 -0.875", "H -1.443 0.642 -2.812"], "the reactants' complex": ["Si -1.351 -2.291 -2.049", "Ge -1.131 -1.167 0.061", "Si -3.138 -0.083 0.791", "Si -0.087 -2.510 1.757", "O 0.001 0.266 -0.213", "F 3.562 2.139 -0.709", "F 2.001 3.557 0.175", "O 2.522 -0.308 -1.039", "O -0.252 2.813 -1.258", "O 0.772 1.825 1.955", "H -0.027 -2.800 -2.493", "H -2.289 -3.435 -1.914", "H -1.874 -1.349 -3.071", "H -3.624 0.843 -0.264", "H -4.182 -1.104 1.063", "H -2.873 0.688 2.032", "H 1.253 -2.952 1.289", "H 0.075 -1.714 3.001", "H -0.919 -3.707 2.047", "H 0.903 -0.009 -0.523", "H 2.812 2.837 -0.281", "H 2.958 -0.905 -0.411", "H 2.958 0.568 -0.907", "H 0.524 3.187 -0.791", "H -0.269 1.881 -0.942", "H 1.231 2.516 1.435", "H 0.441 1.214 1.257"], "saddle 1": ["Si -1.790 -0.078 0.893", "Ge 0.510 -0.222 0.277", "Si 1.134 -0.304 -2.028", "Si 2.159 0.427 1.877", "O 0.639 -2.247 0.676", "F 0.331 1.929 -0.052", "F -1.958 -2.116 -2.163", "O -1.161 3.016 -1.952", "O -0.242 3.646 1.882", "O -0.855 -3.576 -0.687", "H -1.908 0.774 2.106", "H -2.365 -1.413 1.201", "H -2.571 0.550 -0.200", "H 1.364 -1.699 -2.482", "H 0.084 0.321 -2.871", "H 2.395 0.464 -2.211", "H 2.831 -0.753 2.482", "H 3.188 1.277 1.223", "H 1.517 1.213 2.963", "H 1.536 -2.602 0.572", "H -1.414 -2.855 -1.410", "H -0.606 2.589 -1.253", "H -1.230 2.345 -2.647", "H 0.027 3.211 2.704", "H -0.025 2.991 1.175", "H -1.519 -3.979 -0.109", "H -0.071 -2.907 0.033"], "intermediate 1": ["Si -0.116 -1.546 2.955", "Ge 0.589 0.390 1.737", "Si 2.114 0.100 -0.085", "Si -0.904 2.263 1.751", "O -1.045 -0.656 0.127", "F 1.795 1.130 2.998", "F -1.486 0.675 -2.042", "O -0.190 -2.913 -1.284", "O -0.365 3.013 -1.994", "O -0.122 -1.092 -3.329", "H 0.087 -2.773 2.143", "H -1.557 -1.433 3.297", "H 0.661 -1.674 4.216", "H 2.234 -1.338 -0.434", "H 3.455 0.610 0.305", "H 1.652 0.847 -1.280", "H -0.164 3.493 1.366", "H -1.406 2.440 3.140", "H -2.061 2.081 0.843", "H -0.756 -1.517 -0.252", "H -1.242 -0.097 -0.679", "H -0.138 -2.333 -2.087", "H -0.907 -3.537 -1.472", "H 0.520 2.865 -1.631", "H -0.786 2.108 -2.003", "H 0.774 -0.740 -3.439", "H -0.635 -0.365 -2.868"], "held point 1": ["Si 1.509 1.451 -2.372", "Ge 1.536 -0.617 -1.141", "Si 1.806 -0.372 1.232", "Si 0.066 -2.315 -1.989", "O -1.451 1.104 -0.898", "F 3.175 -1.335 -1.595", "F -2.459 -0.472 0.951", "O -0.989 -2.557 1.394", "O -1.991 1.324 2.725", "O -0.596 3.002 1.060", "H 1.250 2.599 -1.470", "H 2.851 1.623 -2.991", "H 0.488 1.416 -3.448", "H 0.568 0.139 1.860", "H 2.906 0.602 1.461", "H 2.188 -1.675 1.830", "H 0.380 -3.622 -1.359", "H -1.352 -1.960 -1.751", "H 0.303 -2.419 -3.453", "H -1.842 0.470 -0.243", "H -2.181 0.586 2.069", "H -1.566 -1.764 1.202", "H -1.387 -3.280 0.890", "H -1.428 0.922 3.403", "H -1.040 2.431 1.737", "H 0.353 2.897 1.228", "H -1.100 1.823 -0.334"], "the products' complex": ["Si 2.530 1.393 0.086", "Ge 1.156 0.199 -1.464", "Si 1.312 -2.187 -1.430", "Si -0.970 1.153 -2.007", "O 1.160 -1.459 2.645", "F -0.013 -0.266 0.586", "F 2.079 0.563 -3.069", "O -2.228 -1.699 0.515", "O -1.082 1.733 1.942", "O -3.612 0.577 1.448", "H 3.689 2.012 -0.612", "H 3.048 0.472 1.130", "H 1.749 2.470 0.746", "H 2.053 -2.676 -2.624", "H -0.043 -2.793 -1.438", "H 2.032 -2.640 -0.213", "H -1.307 2.241 -1.055", "H -0.941 1.720 -3.381", "H -2.032 0.117 -1.947", "H 0.743 -1.015 1.867", "H 2.093 -1.203 2.594", "H -2.411 -1.887 -0.417", "H -1.374 -1.196 0.505", "H -0.942 2.535 1.417", "H -0.638 1.014 1.424", "H -3.250 -0.264 1.091", "H -2.800 1.088 1.658"]}, "run_times": ["search by a learned potential (OrbMol-v2) plus a model of solvation (27 atoms): 682 s on 32 vCPUs (Intel Xeon).", "convergence of saddles, with the descents to their ends, by B3LYP-D4 in C-PCM water, in PySCF, 6 runs (27 atoms): 493 to 1,417 s each on 8 vCPUs (AMD EPYC, Intel Xeon).", "relaxation of the lowest candidates by B3LYP-D4 in C-PCM water, in PySCF, 3 runs (27 atoms): 482 to 534 s each on 8 vCPUs (AMD EPYC).", "vibrations by B3LYP-D4 in C-PCM water, in PySCF, 5 runs (27 atoms): 561 to 979 s each on 32 vCPUs (AMD EPYC, Intel Xeon).", "def2-TZVPD single points in PySCF, in four functionals in SMD water, and in ωB97M-V also in C-PCM and a vacuum, 14 runs (2 to 27 atoms): 11 to 1,112 s each on 4 vCPUs (AMD EPYC, Intel Xeon).", "search by a learned potential (OrbMol-v2) plus a model of solvation, 3 runs (12 to 15 atoms): 30 to 333 s each on 16 vCPUs (AMD EPYC).", "relaxation of the lowest candidates by B3LYP-D4 in C-PCM water, in PySCF, 5 runs (2 to 15 atoms): 12 to 122 s each on 4 vCPUs (AMD EPYC).", "vibrations by B3LYP-D4 in C-PCM water, in PySCF, 2 runs (14 to 15 atoms): 138 to 193 s each on 16 vCPUs (AMD EPYC).", "vibrations by B3LYP-D4 in C-PCM water, in PySCF, 3 runs (2 to 12 atoms): 7 to 189 s each on 4 vCPUs (AMD EPYC).", "search by a learned potential (OrbMol-v2) plus a model of solvation, 2 runs (2 to 3 atoms): 10 to 11 s each on 4 vCPUs (AMD EPYC)."]}